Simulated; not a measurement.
{"formula": "Pd5Cu7", "space_group": "C2/m", "property": "orbital make-up of the electronic states", "method": {"name": "r²SCAN, with Löwdin's projections of the states", "program": "our DFT code", "known_error": "In our tests on 61 crystals, our DFT code and VASP agreed within 0.05 eV on a centre and 1 point on a share nine times in ten, but another choice of orbitals often changes a share by 10 to 60% of itself, and typically moves a centre by 0.1 eV, or by 0.3 for an early metal's d and 0.7 for a metal's p."}, "notes": ["Our DFT code projects the states on free atoms' orbitals, made orthogonal by Löwdin's method, and our own script averages over energy, so counts and shares are approximate.", "A shell's centre is the mean energy of the middle 80% of its filled states, over all its element's atoms, and its marks are the means around their 10% and 90% points. Its count includes its share of the bonds, so a formally empty shell has one too.", "Energies are from the Fermi level, and states are counted down to −12 eV. A shell may have gaps between its marks, so its centre is a mean and needn't be a level. Weight in a distant band can pull a mark far out, and the centre too.", "Densities of states are of both spins, and are converged to about 5%, except beside narrow peaks and in dips. Those at the Fermi level are averaged over about 0.1 eV, so beside a steep edge they take in its tail.", "The rest of the states lies in shells that aren't named, such as most elements' outer s, or in no orbital, as between the atoms. Most metals' empty p shells aren't projected on, so their neighbours' counts and shares take in part of that weight."], "values": {"filled_shells": {"Pd 4d": {"electrons_per_atom": 9.5, "centre_eV": -2.72, "lower_mark_eV": -4.8, "upper_mark_eV": -0.7}, "Cu 3d": {"electrons_per_atom": 9.8, "centre_eV": -2.4, "lower_mark_eV": -4.0, "upper_mark_eV": -1.1}}, "states_at_the_fermi_level_per_eV_per_atom": 0.35, "mean_states_per_eV_per_atom_in_ranges_from_the_fermi_level": {"−1.5 to 0 eV": 1.61, "−0.3 to 0 eV": 0.4, "0 to 0.3 eV": 0.31, "0 to 1.5 eV": 0.28}, "shares_at_the_fermi_level_percent": {"Pd 4d": 43, "Cu 3d": 21, "the rest": 37}, "states_at_the_fermi_level_per_eV_per_atom_of_its_element": {"Pd 4d": 0.35, "Cu 3d": 0.12}}, "structure": {"cell": {"a": 11.127, "b": 3.714, "c": 8.398, "beta": 115.91}, "sites": [["Pd", "2a", 0, 0, 0], ["Pd", "4i", 0.1565, 0, 0.4933], ["Pd", "4i", 0.2544, 0, 0.2435], ["Cu", "2d", 0, 0.5, 0.5], ["Cu", "4i", 0.0838, 0, 0.7558], ["Cu", "4i", 0.3332, 0, 0.9999], ["Cu", "4i", 0.4204, 0, 0.7523]], "relaxed_in": "r²SCAN", "starting_structure": "a calculated one from the Alexandria database"}, "ground_state": {"method": "r²SCAN", "program": "our DFT code", "energy_above_hull_meV_per_atom": 20, "magnetic_order": "none"}, "notes_on_the_results": {"notes": ["Within 1.5 eV of the Fermi level the density of states, per eV and atom and averaged over about 0.1 eV, is highest (2.50) at the lower end of that range. Within 1.5 eV of the Fermi level it is lowest (0.25) at the upper end of that range."]}, "run_times": {"this_property": ["Our DFT code, r²SCAN single point with density of states (12 atoms, 11×11×11 k-mesh, 20×20×20 k-mesh for the density of states): 3.7 min on 16 vCPUs (AMD EPYC)."]}}